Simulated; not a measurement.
{"formula": "Ba2InSbSe5", "space_group": "Cmc2_1", "property": "electric field gradients and quadrupole couplings", "method": {"name": "r²SCAN+rVV10", "program": "dft", "known_error": "In our tests on 74 crystals, 83 quadrupole couplings of various elements lay typically 10% from the measured ones, and within 25% four times in five, though small ones can be far off."}, "notes": ["The gradients are for atoms at rest. Vzz is the tensor's principal value of largest size. A coupling is the size of eQVzz/h, for the isotope's tabulated quadrupole moment Q (Stone, IAEA, INDC(NDS)-0833, 2021). A site's number counts its element's sites in the structure's order.", "Spin–orbit coupling is left out, which can move the gradients at and beside In and Sb. In our tests it moved some heavy elements' by next to nothing, and Bi's in Bi₂Se₃ by over half.", "The remaining notes are on the crystal's structure and ground state.", "Without spin–orbit coupling, a narrow gap in r²SCAN+rVV10 of a compound of Sb, Te, Hg or Tl can be too wide as well as too narrow."], "caution": "Some of these results are doubtful; see the notes after them.", "structure": {"cell": {"a": 4.304, "b": 19.022, "c": 13.157}, "sites": [["Ba", "4a", 0, 0.1134, 0], ["Ba", "4a", 0, 0.1297, 0.3788], ["In", "4a", 0, 0.4393, 0.2418], ["Sb", "4a", 0, 0.218, 0.6658], ["Se", "4a", 0, 0.0439, 0.6306], ["Se", "4a", 0, 0.2836, 0.0252], ["Se", "4a", 0, 0.3104, 0.3213], ["Se", "4a", 0, 0.3545, 0.687], ["Se", "4a", 0, 0.4963, 0.9121]], "relaxed_in": "r²SCAN+rVV10", "starting_structure": "a measured one from the Crystallography Open Database"}, "values": {"sites": {"Ba1": {"Vzz_1e21_V_per_m2": -7.0, "asymmetry": 0.15, "isotope": "137Ba", "quadrupole_coupling_size_MHz": 39.9, "highest_NQR_line_MHz": 20.1}, "Ba2": {"Vzz_1e21_V_per_m2": 3.33, "asymmetry": 0.82, "isotope": "137Ba", "quadrupole_coupling_size_MHz": 19.0, "highest_NQR_line_MHz": 10.5}, "In": {"Vzz_1e21_V_per_m2": 5.96, "asymmetry": 0.76, "isotope": "115In", "quadrupole_coupling_size_MHz": 111, "highest_NQR_line_MHz": 17.7}, "Sb": {"Vzz_1e21_V_per_m2": -13.5, "asymmetry": 0.08, "Vzz_axis": "along b (towards a neighbouring Se)", "isotope": "121Sb", "quadrupole_coupling_size_MHz": 178, "highest_NQR_line_MHz": 53.2}, "Se1": {"Vzz_1e21_V_per_m2": -20.7, "asymmetry": 0.9}, "Se2": {"Vzz_1e21_V_per_m2": -22.2, "asymmetry": 0.53}, "Se3": {"Vzz_1e21_V_per_m2": 7.66, "asymmetry": 0.1}, "Se4": {"Vzz_1e21_V_per_m2": 27.9, "asymmetry": 0.18}, "Se5": {"Vzz_1e21_V_per_m2": 22.8, "asymmetry": 0.07}}}, "ground_state": {"method": "r²SCAN+rVV10", "program": "dft", "energy_above_hull_meV_per_atom": 0, "magnetic_order": "none"}, "notes_on_the_results": {"notes": ["Among the atoms of Sb, Vzz lies along 2 different directions.", "By Löwdin's projections, Sb's p orbital along the axis of Vzz holds 0.83 electrons, and the two across it 0.78 each on average. These counts move charge from anions to cations, so they compare only between sites with like neighbours, and to about 0.03 electron. In our tests an imbalance of under 0.2 electron followed the gradient poorly.", "Where the asymmetry is near 1, Vzz's sign and axis say little."]}, "run_times": {"this_property": ["r²SCAN+rVV10 single point with electric field gradients (18 atoms, 80 k-points): 24 s on 16 vCPUs (AMD EPYC).", "r²SCAN+rVV10 single point (18 atoms, 80 k-points): 37 s on 16 vCPUs (AMD EPYC).", "Together these used 16 vCPU-minutes."]}}